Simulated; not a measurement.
{"formula": "SrAl2O(BO3)2", "space_group": "R-3c", "property": "infrared spectrum", "method": {"name": "r²SCAN, from the harmonic vibrations at Γ and the Born charges", "program": "dft", "known_error": "In our tests of r²SCAN on 200 measured infrared and Raman lines of 41 crystals, half of the frequencies were within 1.6% and nine in ten within 7%, soft ones worst, but no intensity was compared with a measurement."}, "notes": ["By symmetry, the optical modes are 5A1g + 11Eg, seen in Raman spectra alone; 6A2u + 12Eu, seen in infrared spectra alone; and 6A1u + 6A2g, seen in neither.", "Only a few kinds of bond are examined in naming a mode's motion, so it may also stretch others.", "The lines are at their harmonic, transverse frequencies. Stability away from Γ wasn't calculated. Intensities are areas, averaged over directions and for a mole of the formula as it's written. A relative one has the largest as 100, and is null where symmetry forbids the line. Brackets give the direction of the field that is absorbed. Only the main shares of the kinetic energy are given.", "The remaining notes are on the crystal's structure and ground state.", "The gap in r²SCAN is typically 20 to 30% too narrow, by our tests."], "caution": "Some of these results are doubtful; see the notes after them.", "structure": {"cell": {"a": 4.915, "c": 47.997}, "sites": [["Sr", "6b", 0, 0, 0], ["Al", "12c", 0, 0, 0.215], ["B", "12c", 0, 0, 0.1327], ["O", "6a", 0, 0, 0.25], ["O", "36f", 0.0293, 0.4229, 0.0327]], "relaxed_in": "r²SCAN", "starting_structure": "a measured one from the Crystallography Open Database"}, "values": {"infrared_active_lines": 18, "strongest_line_cm-1": 1277, "its_intensity_km_per_mol": 5079, "total_intensity_km_per_mol": 9075, "highest_polar_longitudinal_frequency_cm-1": 1406, "lines": [{"frequency_cm-1": 20, "symmetry": "Eu (⊥ c)", "relative_intensity": 0, "raman_active": false, "kinetic_energy": "O 47%, Sr 31%"}, {"frequency_cm-1": 52, "symmetry": "Eu (⊥ c)", "relative_intensity": 0, "raman_active": false, "kinetic_energy": "O 77%, Sr 19%"}, {"frequency_cm-1": 73, "symmetry": "Eg", "relative_intensity": null, "raman_active": true, "kinetic_energy": "O 66%, Al 25%"}, {"frequency_cm-1": 96, "symmetry": "Eg", "relative_intensity": null, "raman_active": true, "kinetic_energy": "O 65%, Al 22%", "motion": "shifts BO₃ groups"}, {"frequency_cm-1": 122, "symmetry": "Eu (⊥ c)", "relative_intensity": 3, "raman_active": false, "kinetic_energy": "Sr 56%, O 35%"}, {"frequency_cm-1": 139, "symmetry": "A2g", "relative_intensity": null, "raman_active": false, "kinetic_energy": "O 59%, Al 29%", "motion": "shifts BO₃ groups"}, {"frequency_cm-1": 140, "symmetry": "A1u", "relative_intensity": null, "raman_active": false, "kinetic_energy": "Sr 77%, O 18%"}, {"frequency_cm-1": 144, "symmetry": "Eg", "relative_intensity": null, "raman_active": true, "kinetic_energy": "O 92%"}, {"frequency_cm-1": 161, "symmetry": "Eu (⊥ c)", "relative_intensity": 1, "raman_active": false, "kinetic_energy": "Sr 47%, O 44%"}, {"frequency_cm-1": 168, "symmetry": "A2u (∥ c)", "relative_intensity": 2, "raman_active": false, "kinetic_energy": "Sr 49%, O 46%"}, {"frequency_cm-1": 208, "symmetry": "A1u", "relative_intensity": null, "raman_active": false, "kinetic_energy": "O 81%"}, {"frequency_cm-1": 216, "symmetry": "A1g", "relative_intensity": null, "raman_active": true, "kinetic_energy": "O 86%", "motion": "shifts BO₃ groups"}, {"frequency_cm-1": 246, "symmetry": "Eu (⊥ c)", "relative_intensity": 0, "raman_active": false, "kinetic_energy": "O 70%, Al 17%", "motion": "turns BO₃ groups"}, {"frequency_cm-1": 267, "symmetry": "Eg", "relative_intensity": null, "raman_active": true, "kinetic_energy": "O 83%, Al 17%", "motion": "turns BO₃ groups"}, {"frequency_cm-1": 269, "symmetry": "A2g", "relative_intensity": null, "raman_active": false, "kinetic_energy": "O 84%, Al 16%", "motion": "turns BO₃ groups"}, {"frequency_cm-1": 270, "symmetry": "A2u (∥ c)", "relative_intensity": 0, "raman_active": false, "kinetic_energy": "O 59%, Al 23%, Sr 19%"}, {"frequency_cm-1": 295, "symmetry": "Eu (⊥ c)", "relative_intensity": 3, "raman_active": false, "kinetic_energy": "O 88%"}, {"frequency_cm-1": 308, "symmetry": "Eg", "relative_intensity": null, "raman_active": true, "kinetic_energy": "O 90%"}, {"frequency_cm-1": 361, "symmetry": "A1g", "relative_intensity": null, "raman_active": true, "kinetic_energy": "O 81%", "motion": "turns BO₃ groups"}, {"frequency_cm-1": 365, "symmetry": "A1u", "relative_intensity": null, "raman_active": false, "kinetic_energy": "O 68%"}, {"frequency_cm-1": 446, "symmetry": "A2u (∥ c)", "relative_intensity": 5, "raman_active": false, "kinetic_energy": "O 53%, Al 33%"}, {"frequency_cm-1": 475, "symmetry": "A2g", "relative_intensity": null, "raman_active": false, "kinetic_energy": "O 50%, Al 27%, B 22%"}, {"frequency_cm-1": 500, "symmetry": "Eu (⊥ c)", "relative_intensity": 7, "raman_active": false, "kinetic_energy": "O 52%, Al 44%"}, {"frequency_cm-1": 502, "symmetry": "Eu (⊥ c)", "relative_intensity": 21, "raman_active": false, "kinetic_energy": "O 53%, Al 44%"}, {"frequency_cm-1": 506, "symmetry": "Eg", "relative_intensity": null, "raman_active": true, "kinetic_energy": "O 55%, Al 41%"}, {"frequency_cm-1": 507, "symmetry": "Eg", "relative_intensity": null, "raman_active": true, "kinetic_energy": "O 55%, Al 41%"}, {"frequency_cm-1": 651, "symmetry": "A1g", "relative_intensity": null, "raman_active": true, "kinetic_energy": "Al 67%, B 29%"}, {"frequency_cm-1": 660, "symmetry": "A1u", "relative_intensity": null, "raman_active": false, "kinetic_energy": "Al 70%, B 27%"}, {"frequency_cm-1": 729, "symmetry": "Eu (⊥ c)", "relative_intensity": 0, "raman_active": false, "kinetic_energy": "O 69%, Al 19%", "motion": "bends BO₃ groups"}, {"frequency_cm-1": 730, "symmetry": "Eu (⊥ c)", "relative_intensity": 9, "raman_active": false, "kinetic_energy": "O 69%, Al 19%", "motion": "bends BO₃ groups"}, {"frequency_cm-1": 733, "symmetry": "A2u (∥ c)", "relative_intensity": 7, "raman_active": false, "kinetic_energy": "B 75%, O 24%", "motion": "bends BO₃ groups"}, {"frequency_cm-1": 734, "symmetry": "Eg", "relative_intensity": null, "raman_active": true, "kinetic_energy": "O 69%, Al 20%", "motion": "bends BO₃ groups"}, {"frequency_cm-1": 734, "symmetry": "Eg", "relative_intensity": null, "raman_active": true, "kinetic_energy": "O 69%, Al 20%", "motion": "bends BO₃ groups"}, {"frequency_cm-1": 758, "symmetry": "A2g", "relative_intensity": null, "raman_active": false, "kinetic_energy": "B 65%, O 34%", "motion": "bends BO₃ groups"}, {"frequency_cm-1": 781, "symmetry": "A1g", "relative_intensity": null, "raman_active": true, "kinetic_energy": "B 48%, O 33%, Al 20%", "motion": "bends BO₃ groups"}, {"frequency_cm-1": 783, "symmetry": "A1u", "relative_intensity": null, "raman_active": false, "kinetic_energy": "B 49%, O 33%, Al 17%", "motion": "bends BO₃ groups"}, {"frequency_cm-1": 1039, "symmetry": "A2g", "relative_intensity": null, "raman_active": false, "kinetic_energy": "O 100%", "motion": "stretches B–O symmetrically"}, {"frequency_cm-1": 1041, "symmetry": "A2u (∥ c)", "relative_intensity": 0, "raman_active": false, "kinetic_energy": "O 100%", "motion": "stretches B–O symmetrically"}, {"frequency_cm-1": 1049, "symmetry": "A1g", "relative_intensity": null, "raman_active": true, "kinetic_energy": "O 96%", "motion": "stretches B–O symmetrically"}, {"frequency_cm-1": 1051, "symmetry": "A1u", "relative_intensity": null, "raman_active": false, "kinetic_energy": "O 96%", "motion": "stretches B–O symmetrically"}, {"frequency_cm-1": 1104, "symmetry": "A2u (∥ c)", "relative_intensity": 17, "raman_active": false, "kinetic_energy": "O 77%, Al 23%", "motion": "stretches Al–O"}, {"frequency_cm-1": 1162, "symmetry": "A2g", "relative_intensity": null, "raman_active": false, "kinetic_energy": "O 73%, Al 27%", "motion": "stretches Al–O"}, {"frequency_cm-1": 1277, "symmetry": "Eu (⊥ c)", "relative_intensity": 100, "raman_active": false, "kinetic_energy": "B 72%, O 28%", "motion": "stretches B–O antisymmetrically"}, {"frequency_cm-1": 1277, "symmetry": "Eu (⊥ c)", "relative_intensity": 1, "raman_active": false, "kinetic_energy": "B 72%, O 28%", "motion": "stretches B–O antisymmetrically"}, {"frequency_cm-1": 1287, "symmetry": "Eg", "relative_intensity": null, "raman_active": true, "kinetic_energy": "B 72%, O 27%", "motion": "stretches B–O antisymmetrically"}, {"frequency_cm-1": 1288, "symmetry": "Eg", "relative_intensity": null, "raman_active": true, "kinetic_energy": "B 73%, O 27%", "motion": "stretches B–O antisymmetrically"}]}, "ground_state": {"method": "r²SCAN", "program": "dft", "energy_above_hull_meV_per_atom": 22, "magnetic_order": "none"}, "notes_on_the_results": {"notes": ["The Born charges, as means over directions and each element's atoms, are 2.39 for Sr, 2.71 for Al, 2.08 for B and −1.71 for O. A line's dipole needn't follow from the mean Born charges, since their principal values run from 0.60 to 2.82 for B and from −2.69 to −0.97 for O.", "The polar mode at 20 cm⁻¹ is so soft that a small error in the forces would move it far.", "The lowest vibration at Γ, at 20 cm⁻¹, is too near zero to tell whether the crystal would distort."]}, "run_times": {"this_property": ["r²SCAN DFPT Γ-point phonons, permittivity and Born charges with their ground state (24 atoms, 49 k-points, further k-points of its own for the field's response): 43 s on 16 vCPUs (AMD EPYC)."]}}